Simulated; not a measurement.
{"formula": "HoGa3", "space_group": "Pm-3m", "property": "optical response and colour of a metal", "method": {"name": "r²SCAN", "program": "our DFT code", "known_error": "In our tests on 21 metals, its reflectance near 633 nm missed the measured one by 4 percentage points in the median, but by 19 to 28 in copper, TiN and AuAl₂, and in an earlier test by 38 in VN."}, "notes": ["The spectrum is that of independent particles, without local fields or spin–orbit coupling. The free electrons' damping isn't calculated, but taken as 0.1 eV. The transitions between bands are smeared by 0.1 eV, and their lifetimes, which would smooth peaks and dips, are left out.", "A reflectance is a flat surface's at normal incidence, and the colour is that of its mirror reflection in daylight. They and ε are means over polarisations. The film is free-standing and has that mean ε, and the sunlight is AM1.5G. The sphere is far smaller than the wavelength, and a value for a range is a mean over photon energy.", "The 4f electrons of Ho are held in the core, so every transition from or to them is missing.", "The lowest plasmon is taken as the first energy at which ε₁ rises through zero with an ε₂ under 2, or under 5 if that zero is sharp. The strongest peak of energy loss can lie far higher. Over 8 eV ε₁ often grazes zero, so the plasmon can be many eV wide, and another zero could have counted. Its energy hasn't been tested against measurement.", "The remaining notes are on the crystal's structure and ground state.", "A real form can lie above another if it is made at high pressure or temperature. DFT can also misrank two forms, as r²SCAN puts rutile above anatase, and hcp Co above bcc.", "Ho is calculated as trivalent, with its 4f electrons held in the core, so their moment and levels are left out. Its PAW file is pslibrary's, regenerated with an added f projector that was set by agreement with VASP."], "caution": "The crystal's structure or ground state is in some doubt; see the notes after the results.", "values": {"unscreened_plasma_energy_of_free_electrons_eV": 7.25, "lowest_plasmon_eV": 14.41, "interband_onset_eV": null, "reflectance_percent": {"450 nm": 72, "550 nm": 71, "633 nm": 69, "650 nm": 69}, "permittivity_at_633_nm": {"ε1": -13, "ε2": 35}, "interband_ε2": {"0.5 eV": 59, "0.75 eV": 24, "1 eV": 17, "1.25 eV": 30, "1.5 eV": 43, "2 eV": 34, "3 eV": 14, "5 eV": 5.9}, "plasmonic_quality_−ε1/ε2_at_633_nm": 0.36, "colour_CIELAB": {"L*": 87, "a*": -2, "b*": -1, "C*": 2}, "sunlight_absorbed_by_an_opaque_piece_percent": 28, "daylight_through_a_10_nm_film_percent": 12, "absorption_of_a_small_sphere_in_water_um2_per_um3": {"400 to 700 nm": 9.3, "700 to 1350 nm": 3.7}, "mean_interband_ε2_from_800_to_2500_nm": 31}, "structure": {"cell": {"a": 4.216}, "sites": [["Ho", "1a", 0, 0, 0], ["Ga", "3c", 0, 0.5, 0.5]], "relaxed_in": "r²SCAN", "starting_structure": "a measured one from the Crystallography Open Database"}, "ground_state": {"method": "r²SCAN", "program": "our DFT code", "energy_above_hull_meV_per_atom": 24, "magnetic_order_without_4f_moments": "none"}, "notes_on_the_results": {"notes": ["The mean ε₁ first rises through zero at 1.24 eV, but with an ε₂ of 32 that is too damped to count as a plasmon. The lowest zero that is sharp, or has little loss, is the plasmon at 14.41 eV.", "Up to 8 eV, the mean ε₂ of the transitions between bands has local peaks of 43 at 1.6 eV and 7.5 at 5.8 eV. It is already over 1 at 0.3 eV, the lowest energy that is looked at, so no onset is given. A clear window, in which it stays under 1 just above the plasmon, is looked for only where the plasmon lies under 5 eV.", "Between 0.5 and 5 eV, a small sphere of it in water absorbs with its most prominent peak at 1.14 eV, where its cross-section for each volume is 4.7 μm² per μm³ and ε is −7.1 + 26i. By 5 eV that cross-section has risen further, to 90. The sphere's plasmon needs ε₁ near −3.5 and a small ε₂.", "The remaining notes are on the crystal's structure and ground state.", "The crystal lies 24 meV per atom above another structure of this formula, one from the Materials Project in space group P6_3/mmc."]}, "run_times": {"this_property": ["Our DFT code, r²SCAN single point with independent-particle optics (4 atoms, 864 k-points, 28 empty bands): 57 s on 4 vCPUs (AMD EPYC)."]}}